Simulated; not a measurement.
{"formula": "BiHfGe2O8", "space_group": "I-4m2", "property": "optical response and colour of a metal", "method": {"name": "r²SCAN", "program": "dft", "known_error": "In our tests on 21 metals, its reflectance near 633 nm missed the measured one by 4 percentage points in the median, but by 19 to 28 in copper, TiN and AuAl₂, and in an earlier test by 38 in VN."}, "notes": ["The spectrum is that of independent particles, without local fields or spin–orbit coupling. The free electrons' damping isn't calculated, but taken as 0.1 eV. The transitions between bands are smeared by 0.1 eV, and their lifetimes, which would smooth peaks and dips, are left out.", "A reflectance is a flat surface's at normal incidence, and the colour is that of its mirror reflection in daylight. They and ε are means over polarisations. The film is free-standing and has that mean ε, and the sunlight is AM1.5G. The sphere is far smaller than the wavelength, and a value for a range is a mean over photon energy. The dip is the lowest clear local minimum from 390 to 750 nm, and its place is only rough.", "The lowest plasmon is taken as the first energy at which ε₁ rises through zero with an ε₂ under 2, or under 5 if that zero is sharp. The strongest peak of energy loss can lie far higher."], "caution": "The crystal's structure or ground state is in some doubt; see the notes after the results.", "values": {"unscreened_plasma_energy_of_free_electrons_eV": 2.42, "least_unscreened_plasma_energy_over_polarisations_eV": 0.33, "polarisation_of_plasmon_and_onset": "across c", "lowest_plasmon_eV": 1.31, "interband_onset_eV": 1.88, "width_of_clear_window_above_plasmon_eV": 0.57, "reflectance_percent": {"450 nm": 13, "550 nm": 14, "633 nm": 14, "650 nm": 13}, "permittivity_at_633_nm": {"ε1": 4.5, "ε2": 1.2}, "dip_in_reflectance": {"wavelength_nm": 440, "reflectance_percent": 10}, "interband_ε2": {"0.5 eV": 0.0, "0.75 eV": 0.0, "1 eV": 0.0, "1.25 eV": 0.0, "1.5 eV": 0.06, "2 eV": 1.3, "3 eV": 1.4, "5 eV": 1.0}, "colour_CIELAB": {"L*": 45, "a*": -1, "b*": 3, "C*": 3}, "sunlight_absorbed_by_an_opaque_piece_percent": 75, "daylight_through_a_10_nm_film_percent": 81, "width_of_hyperbolic_range_eV": 0.96, "absorption_of_a_small_sphere_in_water_um2_per_um3": {"400 to 700 nm": 8.2, "700 to 1350 nm": 14}, "mean_interband_ε2_from_800_to_2500_nm": 0.01}, "structure": {"cell": {"a": 6.826, "c": 6.376}, "sites": [["Bi", "2a", 0, 0, 0], ["Hf", "2c", 0, 0.5, 0.25], ["Ge", "2b", 0, 0, 0.5], ["Ge", "2d", 0, 0.5, 0.75], ["O", "8i", 0.1931, 0, 0.6815], ["O", "8i", 0.3229, 0, 0.0519]], "relaxed_in": "r²SCAN", "starting_structure": "a calculated one from the Alexandria database"}, "ground_state": {"method": "r²SCAN", "program": "dft", "energy_above_hull_meV_per_atom": 96, "magnetic_order": "none"}, "notes_on_the_results": {"notes": ["The free electrons' plasma energy is 2.42 eV (3.0 across c and 0.3 along c). The plasmon is given for light polarised across c, where the crystal conducts best. With the transitions between bands, the lowest plasmon lies at 1.31 eV, where that polarisation's ε₁ rises through zero and ε₂, with the free electrons' part, is 0.39. By axis, the lowest plasmons are: 1.31 eV across c and none under 8 eV (a zero at 0.11 eV is too damped) along c.", "Up to 8 eV, the mean ε₂ of the transitions between bands has local peaks of 2.6 at 2.6 eV, 2.3 at 3.2 eV, 1.4 at 4.8 eV and 5.4 at 7.6 eV. For light polarised across c, the ε₂ of the transitions between bands first reaches 1 at 1.88 eV. It stays under 1 from the plasmon up to 1.88 eV, which is a clear window of 0.57 eV.", "At 633 nm, depending on the polarisation, it reflects 13% across c and 18% along c, a contrast of 5 points.", "Between 0.5 and 5 eV, a small sphere of it in water absorbs with its most prominent peak at 1.02 eV, where its cross-section for each volume is 89 μm² per μm³ and ε is −3.5 + 0.82i for the polarisation that absorbs most. The sphere's plasmon needs ε₁ near −3.5 and a small ε₂.", "From 0.3 eV, the lowest energy that is looked at, to 1.26 eV the crystal is hyperbolic: ε₁ is negative for one polarisation and positive for another, and in both larger in size than ε₂. The loss matters least at 0.78 eV, where ε is −9.4 + 1.8i across c and 4.8 + 0.02i along c. Its upper end is set by the negative ε₁, and just beyond it ε is −0.37 + 0.42i across c.", "The remaining notes are on the crystal's structure and ground state.", "The ground state's Fermi level lies about 0.7 eV below a gap of about 3.2 eV, with 1 hole between them for every 12 atoms.", "By the formula's charges, its Bi has a partly filled s shell, so in the real crystal those ions may split into two valences and open a gap. In our tests BaBiO₃, SrBiO₃ and BiO₂ were metals with one Bi site, but had gaps in lower forms with two."]}, "run_times": {"this_property": ["r²SCAN single point with independent-particle optics (12 atoms, 8×8×8 k-mesh, 112 bands, k·p interpolation between the k-points): 75 s on 4 vCPUs (AMD EPYC)."]}}